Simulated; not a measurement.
{"step": "Ni(iPr-dad)* → Ni* + iPr-dad*", "abbreviations": {"iPr-dad": "1,4-diisopropyl-1,4-diazabutadiene, C8H16N2"}, "face": "δ-Ni₂Si(100)", "about": "Part of a network of reactions for the thermal atomic layer deposition of Ni2Si on itself. The slab was cut from the crystal at rev-vdW-DF2's lattice (a = 5.016, b = 3.715, c = 7.040 Å), and is 6.9 Å thick, with its lowest 44% of atoms held and Ni outermost. In rev-vdW-DF2 it had the lowest surface energy, by only 1 to 3%, of 57 endings of 9 low-index faces that aren't polar, each in its smallest cell, at chemical potentials midway between those of the film's equilibria with its two neighbouring solids. In rev-vdW-DF2's tests of this slab with Cl, CO and an adatom, a finer k-mesh than the energies' moved an energy of adsorption by up to 0.007 eV (0.5%), a wider cell (where the site was the same) by 0.009 eV (0.7%), and more held layers by 0.07 eV (5.0%), where the percentages are of those energies' mean size. The film is taken to be this form of the crystal, though it may grow in another, or be amorphous.", "method": "Plane-wave PAW DFT in our DFT code. rev-vdW-DF2 made the structures and vibrations, from starts that learned potentials proposed, and r²SCAN+rVV10, optB88-vdW and RPBE are single points on those structures. optB88-vdW is close kin to rev-vdW-DF2, so their agreement shows little, and RPBE has no dispersion, so it binds large fragments too weakly. A star marks what is adsorbed. Each fragment is alone in its cell on a clean face, where a film that grows is crowded and rough. Energies are electronic, with no zero-point energy unless they say so. The slab is Ni72Si36, with its lowest 48 atoms held, in a cell of 1.57 nm² by 25 Å, with a dipole correction. Its k-mesh is 2×2 shifted for structures and 2×2 shifted for energies, which are extrapolated from a Gaussian smearing of 0.2 eV. Each energy had a search for lower electronic states. rev-vdW-DF2's also tested for a magnet, and the other methods have spin only where it found one. Wavenumbers are with the slab held still, so by the reduced mass the stretch of a bond to one of its atoms is too low, by up to about half where that atom is much the lighter. Reactants and products are each at their lowest found, and apart, from runs that aren't among those timed here. Atoms count as bonded within 1.22 times the sum of their covalent radii plus 0.1 Å, and hollows of different stacking aren't told apart.", "search": "The learned potential PET-MAD began 32 scans, and refined the lowest. Another learned potential climbed from 32 copies of the lowest tops. DFT tried 4 of the lowest paths, and a lower one may exist. Moves between sites and conformers are taken to be faster than the step. One calculator jumped between all these structures, which is the likely cause of any warning on its trajectory's energy.", "known_errors": ["Against 15 barriers of small molecules on Ru, Rh, Ir and NiAl, derived from measurements (three are those of functionals that match molecular beams, one of them RPBE), the mean absolute error was 0.41 eV (46% of the mean size) in rev-vdW-DF2, 0.50 (55%) in r²SCAN+rVV10, 0.35 (39%) in optB88-vdW and 0.16 (18%) in RPBE. On average rev-vdW-DF2 put the 7 from the gas 0.56 eV (77%) too low, the 5 splittings on the surface 0.29 eV (31%) too low and the 3 recombinations 0.28 eV (22%) too high. In rev-vdW-DF2, 29 differences between them of over 0.2 eV (0.87 on average) were 58% off, and 86% had the right sign. So rev-vdW-DF2 missed our pass mark (0.2 eV and 25%, with differences under 50% off and 85% right in sign). RPBE met it. Trends between faces are barely tested. No measured case had a halogen, a precursor or a large ligand, or was on Mo or a silicide.", "In all 26 whole reactions that were checked against tabulated enthalpies (of metal halides, carbonyls and RuO₄), all four methods put the way from the gaseous precursor to the film too far uphill, by a mean 1.6 to 1.9 eV a molecule (47% to 57% of the mean size). Their spread doesn't show this error, and how it's shared among the steps is unknown.", "A random 162 steps were searched again on PET-MAD alone, about three times as hard and from another seed. In rev-vdW-DF2 its top was over 0.1 eV lower (about 14% of a typical barrier) in 24, and that much higher in 11. Only 10 of the lower ones were converged saddles that lead to the products, and those were at most 0.5 eV lower.", "As a test of the program alone, VASP made r²SCAN+rVV10 single points on the same structures for 1099 steps of smaller fragments without spin. Its barriers differed from our DFT code's by a mean 0.004 eV (0.6% of their mean size), and by at most 0.03."], "outcome": "The top is a saddle that was converged on DFT's forces, with a negative curvature along its mode. DFT relaxations from its two sides gave the structures before and after it. Those could stop at 0.05 eV/Å, so either may be a shelf and no true minimum.", "top_above_the_reactants_eV": {"rev-vdW-DF2": 0.51, "r²SCAN+rVV10": 0.66, "optB88-vdW": 0.36, "RPBE": 0.15, "range": "0.51 eV, 121% of their mean size (0.30 eV without RPBE)"}, "reaction_energy_eV": {"rev-vdW-DF2": 0.12, "r²SCAN+rVV10": 0.15, "optB88-vdW": 0.07, "RPBE": 0.19, "range": "0.12 eV, 91% of their mean size (0.08 eV without RPBE)", "signs": "agree"}, "rates": {"about": "By transition-state theory, at kT/h over the highest in free energy of the top and the two sides, with no tunnelling, diffusion or count of equivalent paths. Where two fragments meet, a constant is per site, and is to be multiplied by both coverages. The adsorbate's atoms vibrate harmonically on a rigid slab, with imaginary modes and those under 50 cm⁻¹ raised to that, which understates the entropy of what is loosely bound.", "°C": [200, 300, 400], "forward": {"rev-vdW-DF2_zero_point_change_to_the_top_eV": 0.02, "rev-vdW-DF2_prefactor_over_the_top_at_300_°C_per_s": "1.4e+13", "log10_rate_constant_per_s": {"rev-vdW-DF2": [7.6, 8.6, 9.3], "r²SCAN+rVV10": [6.0, 7.3, 8.2], "optB88-vdW": [9.1, 9.8, 10.3], "RPBE": [10.8, 11.2, 11.5], "range": [4.8, 3.9, 3.3], "range_without_RPBE": [3.1, 2.5, 2.1]}}, "backward": {"rev-vdW-DF2_zero_point_change_to_the_top_eV": 0.02, "rev-vdW-DF2_prefactor_over_the_top_at_300_°C_per_s": "2.1e+13", "log10_rate_constant_per_s": {"rev-vdW-DF2": [9.0, 9.8, 10.3], "r²SCAN+rVV10": [7.7, 8.7, 9.4], "optB88-vdW": [10.0, 10.6, 11.0], "RPBE": [13.0, 13.1, 13.1], "range": [5.3, 4.4, 3.7], "range_without_RPBE": [2.3, 1.9, 1.6]}}}, "in_rev-vdW-DF2": {"apart": {"Ni(iPr-dad)*": "Ni to 2 Ni and 2 Si; N to 1 Ni (×2); C to 1 Ni (×2)", "Ni*": "Ni to 4 Ni and 3 Si", "iPr-dad*": "N to 1 Ni and 1 Si (×2); C to 1 Ni (×2)"}, "along_the_path": {"before": {"eV_against_the_top_on_the_structures_mesh": -0.14, "parting_Ni1–C15_Å": 2.15, "bonded": "Ni to 4 Ni and 3 Si; N to 1 Ni (×2)"}, "top": {"eV_against_the_top_on_the_structures_mesh": 0.0, "parting_Ni1–C15_Å": 2.92, "bonded": "Ni to 4 Ni and 3 Si; N to 1 Ni (×2)"}, "after": {"eV_against_the_top_on_the_structures_mesh": -0.17, "parting_Ni1–C15_Å": 4.3, "bonded": "Ni to 4 Ni and 3 Si; N to 1 Ni (×2)"}}, "at_the_top": {"bonds_to_the_slab_Å": {"Ni1–Si(s)": [2.33, 2.33, 2.59], "Ni1–Ni(s)": [2.37, 2.51, 2.51, 2.76], "N12–Ni(s)": [1.88], "N17–Ni(s)": [1.88]}, "own_bonds_Å": {"C2–C6": 1.53, "C6–C8": 1.53, "C6–N12": 1.5, "N12–C13": 1.33, "C13–C15": 1.44, "C15–N17": 1.33, "N17–C18": 1.5, "C18–C20": 1.53, "C18–C24": 1.53}, "bader_charge_e": -0.38, "bader_charges_e": {"Ni1": -0.07, "C2": 0.03, "C6": 0.3, "C8": 0.01, "N12": -1.04, "C13": 0.5, "C15": 0.5, "N17": -1.04, "C18": 0.3, "C20": 0.01, "C24": 0.03}, "work_function_eV": {"clean": 4.96, "with_it": 4.12}, "d_band_centre_of_the_bonded_atoms_when_clean_eV": -1.59, "largest_move_of_a_slab_atom_Å": 0.45, "wavenumbers_cm-1": "41i 41 55 62 70 74 123 135 145 164 181 191 200 225 228 244 250 256 300 317 358 393 401 451 478 558 579 695 786 816 842 892 899 902 906 925 926 949 997 1090 1103 1106 1125 1145 1154 1267 1291 1294 1312 1345 1346 1361 1364 1375 1413 1424 1424 1431 1432 1438 1442 1449 1450 1467 1510 2899 2900 2938 2939 2941 2942 2989 3003 3005 3007 3008 3011 3011 3019 3019 3020", "structure_Å": "Ni1 0.00 0.00 0.35; C2 -0.66 4.43 3.83; H3 0.20 5.08 3.60; H4 -1.46 5.04 4.27; H5 -0.34 3.69 4.58; C6 -1.17 3.74 2.57; H7 -1.49 4.52 1.86; C8 -2.38 2.84 2.82; H9 -3.23 3.47 3.11; H10 -2.66 2.29 1.91; H11 -2.21 2.11 3.63; N12 -0.03 3.05 1.88; C13 0.38 1.94 2.49; H14 -0.27 1.60 3.31; C15 1.59 1.18 2.49; H16 1.55 0.45 3.31; N17 2.76 1.28 1.88; C18 3.88 0.55 2.57; H19 4.72 0.60 1.86; C20 3.58 -0.93 2.82; H21 3.21 -1.42 1.91; H22 2.85 -1.09 3.63; H23 4.52 -1.43 3.11; C24 4.28 1.31 3.83; H25 4.50 2.36 3.60; H26 5.18 0.85 4.27; H27 3.48 1.28 4.59; Ni(s) -0.14 -0.22 -2.00; Ni(s) 1.15 1.82 -1.37; Si(s) -1.36 -2.15 -0.17; Si(s) 2.08 -0.18 -0.67; Si(s) -1.06 1.80 -0.67; Ni(s) 0.84 -2.13 -0.69; Ni(s) -2.28 -0.16 -0.69; Ni(s) 0.23 3.65 0.11; Ni(s) 3.20 1.78 0.11"}}, "notes": ["Whatever has over nine atoms other than H is in a wider cell than the rest. Each energy is taken against its own cell's clean slab.", "In RPBE the top lies below the reactants or the products, so the barrier is only the rise to the higher of those."], "run_times": ["a search for a fragment's poses with the learned potential PET-MAD (135 atoms): 1,338 s on 16 vCPUs (AMD EPYC).", "a search for a step's saddles with the learned potential PET-MAD (135 atoms): 2,497 s on 16 vCPUs (AMD EPYC).", "rev-vdW-DF2 search for a saddle and its ends in our DFT code, with the learned potential PET-MAD choosing the steps, 2 runs (135 atoms): 1,580 to 4,367 s each on 16 vCPUs (Intel Xeon).", "rev-vdW-DF2 relaxation of a slab in our DFT code (108 atoms): 70 s on 16 vCPUs (AMD EPYC).", "rev-vdW-DF2 single point on a slab in our DFT code, with a search for lower electronic states, 3 runs (108 to 135 atoms): 65 to 1,889 s each on 16 vCPUs (AMD EPYC, Intel Xeon).", "r²SCAN+rVV10 single point on a slab in our DFT code, with a search for lower electronic states, 2 runs (108 to 135 atoms): 272 to 338 s each on 16 vCPUs (AMD EPYC, Intel Xeon).", "optB88-vdW single point on a slab in our DFT code, with a search for lower electronic states, 2 runs (108 to 135 atoms): 73 to 76 s each on 16 vCPUs (AMD EPYC).", "RPBE single point on a slab in our DFT code, with a search for lower electronic states, 2 runs (108 to 135 atoms): 44 to 70 s each on 16 vCPUs (AMD EPYC).", "searches for saddles and their ends with a learned potential, and not DFT (135 atoms): 48 s on one shared H100.", "rev-vdW-DF2 force constants of an adsorbate by finite differences in our DFT code, 5 runs (135 atoms): 1,003 to 3,950 s each on 16 vCPUs (AMD EPYC, Intel Xeon)."]}